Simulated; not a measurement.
{"formula": "CsK2AgS2", "space_group": "Pnnm", "property": "electric field gradients and quadrupole couplings", "method": {"name": "r²SCAN+rVV10", "program": "dft", "known_error": "In our tests on 74 crystals, 83 quadrupole couplings of various elements lay typically 10% from the measured ones, and within 25% four times in five, though small ones can be far off."}, "notes": ["The gradients are for atoms at rest. Vzz is the tensor's principal value of largest size. A coupling is the size of eQVzz/h, for the isotope's tabulated quadrupole moment Q (Stone, IAEA, INDC(NDS)-0833, 2021).", "The remaining notes are on the crystal's structure and ground state.", "r²SCAN+rVV10 puts Cu's and Ag's filled d levels too high, so such a compound's gap is typically 0.6 to 1.1 eV too narrow, and can close."], "values": {"sites": {"Cs": {"Vzz_1e21_V_per_m2": 5.35, "asymmetry": 0.08, "isotope": "133Cs", "quadrupole_coupling_size_MHz": 0.444, "highest_NQR_line_MHz": 0.095}, "K": {"Vzz_1e21_V_per_m2": -1.04, "asymmetry": 0.47, "Vzz_axis": "along c", "isotope": "39K", "quadrupole_coupling_size_MHz": 1.51, "highest_NQR_line_MHz": 0.784}, "Ag": {"Vzz_1e21_V_per_m2": -24.9, "asymmetry": 0.0}, "S": {"Vzz_1e21_V_per_m2": 7.47, "asymmetry": 0.06, "isotope": "33S", "quadrupole_coupling_size_MHz": 12.5, "highest_NQR_line_MHz": 6.27}}}, "structure": {"cell": {"a": 8.02, "b": 8.209, "c": 5.698}, "sites": [["Cs", "2a", 0, 0, 0], ["K", "4g", 0.3772, 0.2507, 0], ["Ag", "2c", 0, 0.5, 0], ["S", "4g", 0.2572, 0.6334, 0]], "relaxed_in": "r²SCAN+rVV10", "starting_structure": "a calculated one from the Alexandria database"}, "ground_state": {"method": "r²SCAN+rVV10", "program": "dft", "energy_above_hull_meV_per_atom": 0, "magnetic_order": "none"}, "run_times": {"this_property": ["r²SCAN+rVV10 single point with electric field gradients (12 atoms, 120 k-points): 34 s on 4 vCPUs (Intel Xeon)."]}}